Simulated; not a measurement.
{"formula": "LaRhS3", "space_group": "Pnma", "property": "dielectric response", "method": {"name": "r²SCAN perturbation theory, at 0 K", "program": "dft"}, "notes": ["In our tests on crystals that have gaps under 1.5 eV and no Pb or Bi, the electronic permittivity was up to 40% off.", "The indices and the reflectance, at normal incidence, hold well below the gap and above the vibrations, and the polarisability is by Clausius and Mossotti's relation. A single permittivity is a mean over directions, and the single index and the reflectance follow from the mean electronic permittivity. The principal indices are listed lowest first, and the birefringence is their spread.", "Tensors have x along a and y in the plane of a and b, and a Born tensor is that of the atom at its site's listed position, with a row for each direction of the field. An element's sites are numbered in the structure's order.", "The listed frequencies are harmonic, at Γ and transverse, with each degenerate set given once. Stability away from Γ wasn't calculated."], "caution": "Some of these results are doubtful; see the notes after them.", "values": {"static_permittivity": 22.9, "electronic_permittivity": 12.6, "ionic_permittivity": 10.3, "refractive_index": 3.55, "principal_refractive_indices": [3.274, 3.415, 3.928], "birefringence": 0.653, "reflectance_below_the_gap": 0.314, "electronic_polarisability_Å3_per_formula_unit": 18.6, "static_permittivity_tensor": [[23.6, 0, 0], [0, 22.4, 0], [0, 0, 22.8]], "electronic_permittivity_tensor": [[11.7, 0, 0], [0, 15.4, 0], [0, 0, 10.7]], "born_charges_e": [{"site": "La", "mean": 4.59, "tensor": [[4.73, 0, -0.63], [0, 3.85, 0], [0.29, 0, 5.2]]}, {"site": "Rh", "mean": 1.09, "tensor": [[0.04, 0, 0.44], [0, 2.82, 0], [0.91, 0, 0.41]]}, {"site": "S1", "mean": -1.48, "tensor": [[-1.11, 0, 0.33], [0, -1.56, 0], [0.29, 0, -1.76]]}, {"site": "S2", "mean": -2.28, "tensor": [[-2.72, 0, -0.12], [0, -1.9, 0], [0.17, 0, -2.22]]}, {"site": "S3", "mean": -1.92, "tensor": [[-0.95, 0, -0.92], [0, -3.21, 0], [-0.08, 0, -1.62]]}], "infrared_active_frequencies_cm-1": [67, 83, 93, 93, 102, 116, 134, 211, 213, 218, 248, 271, 279, 281, 284, 290, 290, 298, 310, 316, 342, 343], "permittivity_that_each_adds": [0.06, 2.15, 0.59, 0.72, 3.14, 0.15, 0.0, 0.76, 0.45, 0.24, 0.06, 0.47, 1.14, 0.0, 0.02, 0.01, 0.25, 0.01, 0.01, 0.02, 0.06, 0.01], "other_optical_frequencies_cm-1": [56, 65, 67, 94, 95, 99, 102, 119, 127, 128, 132, 134, 164, 176, 202, 209, 216, 224, 238, 250, 272, 274, 274, 276, 281, 281, 295, 305, 309, 311, 314, 316, 318, 330, 337], "highest_polar_longitudinal_frequency_cm-1": 346}, "structure": {"cell": {"a": 7.827, "b": 3.829, "c": 13.073}, "sites": [["La", "4c", 0.0987, 0.25, 0.1708], ["Rh", "4c", 0.3307, 0.25, 0.9498], ["S", "4c", -0.002, 0.25, 0.4006], ["S", "4c", 0.1849, 0.25, 0.7879], ["S", "4c", 0.3395, 0.25, 0.5013]], "relaxed_in": "r²SCAN", "starting_structure": "a calculated one from the Alexandria database"}, "ground_state": {"method": "r²SCAN", "program": "dft", "energy_above_hull_meV_per_atom": 8, "magnetic_order": "none"}, "notes_on_the_results": {"notes": ["The k-mesh may be coarse for the vibrations. It wasn't refined further, since a small error in their forces would change the static permittivity by under 4%.", "The least direct gap is only 0.93 eV in r²SCAN, whose gaps are usually too narrow, so the electronic permittivity and the figures that grow with it may be too large. In our tests r²SCAN's ε∞ was 7% above measurement in GaAs, but 29% in Cu₂O, whose band edge has d states.", "Of the 10.3 that the ions add to the mean permittivity, 3.14 comes from the vibration at 102 cm⁻¹ (kinetic energy 47% La, 29% Rh and 24% S), 2.15 from that at 83 cm⁻¹ (62% La, 21% Rh and 16% S) and 1.14 from that at 279 cm⁻¹ (70% S and 29% Rh). The polar vibrations' mean frequency, weighted by what each adds and taken over inverse squares, is 111 cm⁻¹.", "The lowest optical vibration's kinetic energy is 89% La, and the highest one's 88% S and 12% Rh.", "The structure's symmetry forbids piezoelectricity.", "The remaining notes are on the crystal's structure and ground state.", "At its size, the gap in r²SCAN is typically 20 to 40% too narrow, by our tests, and can be under half the real one."], "on_the_method": {"known_error": "In our tests against measurements, in r²SCAN, electronic permittivities over 5, in transition metals' compounds, were typically 16% too high (12 crystals), and static ones from 20 to 40 were 16% off (20, mostly measured at room temperature)."}}, "run_times": {"this_property": ["r²SCAN DFPT Γ-point phonons, permittivity and Born charges with their ground state (20 atoms, 60 k-points, further k-points of its own for the field's response): 3.4 min on 16 vCPUs (Intel Xeon)."]}}